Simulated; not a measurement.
{"formula": "PdAuF5", "space_group": "P-1", "property": "electronic permittivity and Born charges", "method": {"name": "HSE06 perturbation theory, with the ions held, on the structure from r²SCAN, in its magnetic order", "program": "dft", "known_error": "In our tests of HSE06 on 15 magnetic insulators, beside four in which it gave no value or didn't finish, the electronic permittivity was typically 6% from the measured one, and no crystal's mean error was much over 10%, except in two compounds of Eu, whose values were 20 and 51% too high, but no tested crystal had a moment on a 4d or 5d metal."}, "notes": ["The indices and the reflectance, at normal incidence, hold well below the gap and above the vibrations, and the polarisability is by Clausius and Mossotti's relation. A single permittivity is a mean over directions, and the single index and the reflectance follow from the mean electronic permittivity. The principal indices are listed lowest first, and the birefringence is their spread.", "Tensors have x along a and y in the plane of a and b, and a Born tensor is that of the atom at its site's listed position, with a row for each direction of the field. An element's sites are numbered in the structure's order.", "The structure's stability wasn't tested in HSE06.", "The values leave out spin–orbit coupling.", "The remaining notes are on the crystal's structure and ground state.", "r²SCAN can choose the wrong magnetic order, or give one to a crystal that really has none."], "caution": "Some of these results are doubtful; see the notes after them.", "structure": {"cell": {"a": 4.147, "b": 5.016, "c": 5.571, "alpha": 91.38, "beta": 101.3, "gamma": 110.84}, "sites": [["Pd", "1a", 0, 0, 0], ["Au", "1g", 0, 0.5, 0.5], ["F", "1d", 0.5, 0, 0], ["F", "2i", 0.1455, 0.3907, 0.8242], ["F", "2i", 0.2005, 0.249, 0.3603]], "relaxed_in": "r²SCAN", "starting_structure": "a calculated one, made by putting other elements into a structure from the Materials Project or the Crystallography Open Database and relaxing it with the learned potential PET-OMat"}, "values": {"electronic_permittivity": 3.45, "refractive_index": 1.86, "principal_refractive_indices": [1.635, 1.956, 1.964], "birefringence": 0.329, "reflectance_below_the_gap": 0.09, "electronic_polarisability_Å3_per_formula_unit": 11.3, "electronic_permittivity_tensor": [[3.47, -0.5, -0.21], [-0.5, 3.18, -0.31], [-0.21, -0.31, 3.7]], "born_charges_e": [{"site": "Pd", "mean": 2.55, "tensor": [[2.95, -0.19, -0.27], [-0.04, 2.3, 0.07], [-0.11, -0.22, 2.39]]}, {"site": "Au", "mean": 2.49, "tensor": [[2.4, -0.93, -0.02], [-1.28, 1.88, -0.76], [-0.42, 0.14, 3.18]]}, {"site": "F1", "mean": -1.26, "tensor": [[-2.54, -0.01, 0.01], [0.01, -0.6, -0.07], [-0.04, -0.03, -0.63]]}, {"site": "F2", "mean": -0.94, "tensor": [[-0.38, 0.1, -0.22], [0.17, -0.91, 0.91], [-0.25, 0.67, -1.54]]}, {"site": "F3", "mean": -0.95, "tensor": [[-1.03, 0.47, 0.36], [0.49, -0.88, -0.53], [0.53, -0.62, -0.92]]}]}, "ground_state": {"method": "r²SCAN", "program": "dft", "energy_above_hull_meV_per_atom": 27, "magnetic_order": "antiferromagnetic"}, "notes_on_the_results": {"notes": ["Where the gap without exact exchange is narrow or closed, as it is here, HSE06's electronic permittivity can be far off.", "The remaining notes are on the crystal's structure and ground state.", "Without a U, the gap in r²SCAN of a compound with moments on an open d shell can be several times too narrow."]}, "run_times": {"this_property": ["HSE06 single point (14 atoms, 48 k-points, spin-polarised): 32 s on 16 vCPUs (AMD EPYC).", "HSE06 DFPT permittivity and Born charges with their ground state (14 atoms, 48 k-points, further k-points of its own for the field's response, spin-polarised): 8.2 min on 32 vCPUs (AMD EPYC).", "Together these used 4.5 vCPU-hours."]}}